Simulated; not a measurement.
{"step": "SiClOH* → OH* + SiCl*", "face": "tetragonal MoSi₂(112)", "about": "Part of a network of reactions for the thermal atomic layer deposition of MoSi2 on itself. The slab was cut from the crystal at rev-vdW-DF2's lattice (a = 3.215, c = 7.867 Å), and is 8.3 Å thick, with its lowest 57% of atoms held and Si outermost. In rev-vdW-DF2 it had the lowest surface energy of 19 endings of 9 low-index faces that aren't polar, each in its smallest cell, at chemical potentials midway between those of the film's equilibria with its two neighbouring solids. In rev-vdW-DF2's tests of this slab with Cl, CO and an adatom, a finer k-mesh than the energies' moved an energy of adsorption by up to 0.02 eV (1.8%), a wider cell (where the site was the same) by 0.03 eV (2.3%), and more held layers by 0.09 eV (7.4%), where the percentages are of those energies' mean size. Its outer atoms shift off their symmetric places, in patterns that lie within 0.02 eV a cell of one another. The film is taken to be this form of the crystal, though it may grow in another, or be amorphous.", "method": "Plane-wave PAW DFT in our DFT code. rev-vdW-DF2 made the structures and vibrations, from starts that learned potentials proposed, and r²SCAN+rVV10, optB88-vdW and RPBE are single points on those structures. optB88-vdW is close kin to rev-vdW-DF2, so their agreement shows little, and RPBE has no dispersion, so it binds large fragments too weakly. A star marks what is adsorbed. Each fragment is alone in its cell on a clean face, where a film that grows is crowded and rough. Energies are electronic, with no zero-point energy unless they say so. The slab is Mo24Si60, with its lowest 48 atoms held, in a cell of 1.24 nm² by 25 Å, with a dipole correction. Its k-mesh is 2×2 shifted for structures and 3×3 for energies, which are extrapolated from a Gaussian smearing of 0.2 eV. Each energy had a search for lower electronic states. rev-vdW-DF2's also tested for a magnet, and the other methods have spin only where it found one. Wavenumbers are with the slab held still, so by the reduced mass the stretch of a bond to one of its atoms is too low, by up to about half where that atom is much the lighter. Reactants and products are each at their lowest found, and apart, from runs that aren't among those timed here. Atoms count as bonded within 1.22 times the sum of their covalent radii plus 0.1 Å, and hollows of different stacking aren't told apart.", "search": "The learned potential PET-MAD began 18 scans and 40 guesses with the bonds half made, and refined the lowest, which it also tried at 24 other places. Another learned potential climbed from 32 copies of the lowest tops. DFT tried 2 of the lowest paths, and a lower one may exist. Moves between sites and conformers are taken to be faster than the step. One calculator jumped between all these structures, which is the likely cause of any warning on its trajectory's energy.", "known_errors": ["Against 15 barriers of small molecules on Ru, Rh, Ir and NiAl, derived from measurements (three are those of functionals that match molecular beams, one of them RPBE), the mean absolute error was 0.41 eV (46% of the mean size) in rev-vdW-DF2, 0.50 (55%) in r²SCAN+rVV10, 0.35 (39%) in optB88-vdW and 0.16 (18%) in RPBE. On average rev-vdW-DF2 put the 7 from the gas 0.56 eV (77%) too low, the 5 splittings on the surface 0.29 eV (31%) too low and the 3 recombinations 0.28 eV (22%) too high. In rev-vdW-DF2, 29 differences between them of over 0.2 eV (0.87 on average) were 58% off, and 86% had the right sign. So rev-vdW-DF2 missed our pass mark (0.2 eV and 25%, with differences under 50% off and 85% right in sign). RPBE met it. Trends between faces are barely tested. No measured case had a halogen, a precursor or a large ligand, or was on Mo or a silicide.", "A random 162 steps were searched again on PET-MAD alone, about three times as hard and from another seed. In rev-vdW-DF2 its top was over 0.1 eV lower (about 14% of a typical barrier) in 24, and that much higher in 11. Only 10 of the lower ones were converged saddles that lead to the products, and those were at most 0.5 eV lower.", "As a test of the program alone, VASP made r²SCAN+rVV10 single points on the same structures for 1099 steps of smaller fragments without spin. Its barriers differed from our DFT code's by a mean 0.004 eV (0.6% of their mean size), and by at most 0.03."], "outcome": "The top is a saddle that was converged on DFT's forces, with a negative curvature along its mode. DFT relaxations from its two sides gave the structures before and after it. Those could stop at 0.05 eV/Å, so either may be a shelf and no true minimum.", "top_above_the_reactants_eV": {"rev-vdW-DF2": 0.43, "r²SCAN+rVV10": 0.49, "optB88-vdW": 0.42, "RPBE": 0.47, "range": "0.07 eV, 15% of their mean size (0.07 eV without RPBE)"}, "reaction_energy_eV": {"rev-vdW-DF2": -0.17, "r²SCAN+rVV10": -0.21, "optB88-vdW": -0.07, "RPBE": -0.25, "range": "0.18 eV, 103% of their mean size (0.14 eV without RPBE)", "signs": "agree"}, "rates": {"about": "By transition-state theory, at kT/h over the highest in free energy of the top and the two sides, with no tunnelling, diffusion or count of equivalent paths. Where two fragments meet, a constant is per site, and is to be multiplied by both coverages. The adsorbate's atoms vibrate harmonically on a rigid slab, with imaginary modes and those under 50 cm⁻¹ raised to that, which understates the entropy of what is loosely bound.", "°C": [200, 300, 400], "forward": {"rev-vdW-DF2_zero_point_change_to_the_top_eV": -0.02, "rev-vdW-DF2_prefactor_over_the_top_at_300_°C_per_s": "2.1e+12", "log10_rate_constant_per_s": {"rev-vdW-DF2": [8.0, 8.8, 9.3], "r²SCAN+rVV10": [7.3, 8.2, 8.8], "optB88-vdW": [8.0, 8.8, 9.3], "RPBE": [7.6, 8.5, 9.0], "range": [0.7, 0.6, 0.5], "range_without_RPBE": [0.7, 0.6, 0.5]}}, "backward": {"rev-vdW-DF2_zero_point_change_to_the_top_eV": 0.0, "rev-vdW-DF2_prefactor_over_the_top_at_300_°C_per_s": "1.8e+12", "log10_rate_constant_per_s": {"rev-vdW-DF2": [5.9, 7.0, 7.8], "r²SCAN+rVV10": [4.8, 6.1, 7.0], "optB88-vdW": [7.0, 7.9, 8.5], "RPBE": [4.7, 6.0, 6.9], "range": [2.3, 1.9, 1.6], "range_without_RPBE": [2.2, 1.8, 1.5]}}}, "in_rev-vdW-DF2": {"apart": {"SiClOH*": "Si to 1 Mo and 1 Si", "OH*": "O to 1 Si", "SiCl*": "Si to 1 Mo and 4 Si"}, "along_the_path": {"before": {"eV_against_the_top_on_the_structures_mesh": -0.1, "parting_O1–Si3_Å": 1.91, "bonded": "O to 1 Si; Si to 1 Mo and 3 Si"}, "top": {"eV_against_the_top_on_the_structures_mesh": 0.0, "parting_O1–Si3_Å": 2.47, "bonded": "O to 1 Si; Si to 1 Mo and 3 Si"}, "after": {"eV_against_the_top_on_the_structures_mesh": -0.05, "parting_O1–Si3_Å": 3.0, "bonded": "O to 1 Si; Si to 1 Mo and 3 Si"}}, "at_the_top": {"bonds_to_the_slab_Å": {"O1–Si(s)": [1.72], "Si3–Si(s)": [2.39, 2.44, 2.69], "Si3–Mo(s)": [2.5]}, "own_bonds_Å": {"O1–H2": 0.98, "Si3–Cl4": 2.1}, "bader_charge_e": -0.85, "bader_charges_e": {"O1": -1.37, "H2": 0.57, "Si3": 0.69, "Cl4": -0.74}, "work_function_eV": {"clean": 4.58, "with_it": 4.61}, "d_band_centre_of_the_bonded_atoms_when_clean_eV": -0.28, "largest_move_of_a_slab_atom_Å": 1.46, "wavenumbers_cm-1": "48i 69 80 150 162 226 299 390 505 579 761 3642", "structure_Å": "O1 0.00 0.00 1.80; H2 0.80 -0.14 2.34; Si3 0.45 2.32 1.05; Cl4 1.42 2.64 2.89; Si(s) 0.16 -0.18 0.10; Mo(s) 1.51 1.68 -1.12; Si(s) 0.72 4.20 -0.48; Si(s) -1.77 3.00 0.49"}}, "doubts": ["Some of these results are doubtful; see the notes after them."], "notes_on_the_results": {"doubts": ["SiCl* moves distant atoms of the slab by up to 0.44 Å, so its energy may include a change of the face itself.", "The top moves an atom of the slab by 1.46 Å, so it doesn't simply lie on the face as that was cut."]}, "run_times": ["a search for a fragment's poses with the learned potential PET-MAD (88 atoms): 759 s on 16 vCPUs (AMD EPYC).", "a search for a step's saddles with the learned potential PET-MAD (88 atoms): 1,344 s on 16 vCPUs (AMD EPYC).", "rev-vdW-DF2 search for a saddle and its ends in our DFT code, with the learned potential PET-MAD choosing the steps, 2 runs (88 atoms): 126 to 457 s each on 16 vCPUs (AMD EPYC).", "rev-vdW-DF2 relaxation of a slab in our DFT code (84 atoms): 23 s on 16 vCPUs (AMD EPYC).", "rev-vdW-DF2 single point on a slab in our DFT code, with a search for lower electronic states, 3 runs (84 to 88 atoms): 16 to 274 s each on 16 vCPUs (AMD EPYC).", "r²SCAN+rVV10 single point on a slab in our DFT code, with a search for lower electronic states, 2 runs (84 to 88 atoms): 92 to 163 s each on 16 vCPUs (AMD EPYC).", "optB88-vdW single point on a slab in our DFT code, with a search for lower electronic states, 2 runs (84 to 88 atoms): 29 to 59 s each on 16 vCPUs (AMD EPYC).", "RPBE single point on a slab in our DFT code, with a search for lower electronic states, 2 runs (84 to 88 atoms): 41 to 47 s each on 16 vCPUs (AMD EPYC).", "searches for saddles and their ends with a learned potential, and not DFT (88 atoms): 28 s on one shared H100.", "rev-vdW-DF2 force constants of an adsorbate by finite differences in our DFT code (88 atoms): 518 s on 16 vCPUs (AMD EPYC)."]}